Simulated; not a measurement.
{"property": "formation energy and charge levels of a defect in a 2D semiconductor or insulator", "host": "monolayer InSe (GaSe type)", "formula": "InSe", "defect": "the atoms of CN on a site of Se", "symbol": "CN_Se", "series": ["Groups on a site of Se, in monolayer InSe, with what is put in changing", "Monolayers with CN on the site of an anion, with the host changing"], "method": "Plane-wave PAW DFT in our DFT code, on a free-standing monolayer that repeats only in its plane, with no symmetry and no vibrations. r²SCAN+rVV10 made 81 rough relaxations in a cell of 36 sites at one k-point, from different sites, remade bonds, random moves and net spins, and from the lowest neutral shapes among 120 relaxations in a learned potential. The search had no starts from the learned potential PET-MAD. In 3,051 other cases its starts gave a neutral form over 0.1 eV (4% of a typical gap) below the other first starts' in 1.0%, and such a form of another defect in 2.4%. That test covered only neutral states. r²SCAN+rVV10 relaxed the lowest few at each charge in the main cell of 144 sites at Γ, and HSE06, which has no dispersion here, relaxed the lowest few of those, and each charge's shape at the next. r²SCAN+rVV10 also tried HSE06's lowest. rev-vdW-DF2 relaxed only r²SCAN+rVV10's lowest, or failing that HSE06's. Each of these three functionals has its own lattice, which is held. Forces were brought under 0.025 eV/Å. The charges from −2 to +2 were tried. The screened hybrid is a single point on HSE06's structure. It is r²SCAN with a share of exact exchange that follows the sheet's calculated screening, from 14% at short range to 100% at long range. Spin–orbit coupling is only in the values that name it, which are single points with any moment along the normal. Each listed charge's lowest state in the main cell was tested by our DFT code's search for lower electronic states. A charged cell is corrected to a lone defect by our own form of the dielectric-slab correction (after Komsa and others, Phys. Rev. X 4, 031044), with r²SCAN+rVV10's static polarisabilities and the far atoms' potentials.", "lab_check_and_known_error": "This kind missed its lab check for levels, sites and ionisation energies, and passed it for the type of doping. The levels were measured by tunnelling in Mo and W dichalcogenides on substrates, while these sheets are free, and are themselves uncertain by 0.1 to 0.35 eV. With spin–orbit shifts added, HSE06's one-electron levels missed 21 measured depths by 0.30 eV on average (14% of the gap, against a mark of 10%), mostly by being shallower, and ordered 87% of clearly different pairs rightly. Its charge transition levels missed 12 by 0.29 eV (15%), the screened hybrid's by 0.27 (14%), and both ordered only 55% rightly. HSE06 had the measured type of doping in 24 of 26 cases, and the site, shape or spin in 10 of 14, some of them measured on thicker crystals, and two hosts' ionisation energies missed by 3% on average. Before doubtful measurements were set aside those were 25 of 29, 10 of 15 and, for three hosts, 6%. No formation energy was checked against a measurement. In r²SCAN+rVV10, and mostly in Mo and W dichalcogenides, a cell about twice as large moved formation energies and levels by 0.02 eV on average (under 1% of the mean energy or gap), though a shallow carrier's can move by 0.2. In that functional VASP repeated 49 formation energies to 0.02 eV on average (0.7% of their mean size), and 99 levels to under 0.01 eV (0.3% of the gap). In 59 cases from across this kind, a search with three times the starts found an HSE06 state that was over 0.1 eV lower (4% of a typical gap) at 10 of 195 charges, by up to 0.85 eV, though at none in a Mo or W dichalcogenide.", "definitions": "A defect counts as named while its guests stay near their sites and no other atom leaves its own by most of a bond. Other defects of the same atoms, such as swaps, weren't searched in full. Charge transition levels are thermodynamic, between the lowest shapes and spins found at each charge, and include the weakly screened energy of charging a sheet in vacuum. Of the band gaps, only the screened hybrid's and G₀W₀'s have that energy too, so a level just beyond another method's edge (a negative depth) can be inside a free sheet's gap. The screened hybrid's depths can be a few tenths of an eV too large, as its gap is mostly wider than G₀W₀'s and lacks spin–orbit coupling. A substrate or a dielectric would narrow the gap, and make donors and acceptors shallower. A carrier spreads over the cell if its mean weight on the outer half of the atoms is over 60% of that on all. A charge that is only such a carrier isn't counted, and a method that doesn't hold a charge has no value for its levels. A defect that is positive at mid-gap acts as a donor, and one that is negative as an acceptor, while a neutral one may still be a deep trap. There two charges are given where a level lies within 0.1 eV, and a neutral defect's spread carrier counts as given up. The screening length is 2π times the in-plane polarisability. One-electron levels are Kohn–Sham eigenvalues above that method's valence band, aligned by the far atoms with no charge correction. They're among the ten bands on either side of the last filled one, less those that spread over the cell. Without spin or spin–orbit coupling each holds two electrons. HSE06's solid reservoirs have r²SCAN+rVV10's cells, which are scaled to its own minimum unless they hold layers, chains or molecules. In a limit that is rich in one of the host's elements, the monolayer sets the other's, and no further compound is considered. A method in which the monolayer is unstable against its elements has no such limits. Heights count from the bent sheet, and nearest atoms are in Å from the defect's middle, with z along the normal. Moments are Hirshfeld's. A small v is a vacancy.", "notes": ["At the charge +2, r²SCAN+rVV10 didn't hold a further hole at the defect.", "In r²SCAN+rVV10 the level to the charge -2 lies well inside the conduction band, and isn't listed."], "host_values": {"lattice_constants_Å": {"HSE06": [4.039], "r²SCAN+rVV10": [4.007], "rev-vdW-DF2": [4.049]}, "bonds_in_HSE06_Å": {"In–Se": [2.65], "In–In": [2.8]}, "band_gap_eV": {"HSE06": 2.27, "screened hybrid": 3.18, "r²SCAN+rVV10": 2.07, "rev-vdW-DF2": 1.46, "r²SCAN+rVV10 with spin–orbit coupling": 2.05, "G₀W₀ from r²SCAN, on HSE06's structure": 3.02}, "valence_band_from_the_vacuum_eV": {"HSE06": -6.43, "screened hybrid": -6.95, "r²SCAN+rVV10": -6.27, "rev-vdW-DF2": -6.16, "r²SCAN+rVV10 with spin–orbit coupling": -6.24}, "static_screening_length_in_r²SCAN+rVV10_Å": 40.1, "carriers_trapped_by_the_perfect_sheet": {"about": "In the same cells and methods, the sheet with no defect was searched for a pair of holes or of electrons that traps itself, from joined atoms and broken bonds, and in HSE06 for a single carrier, from a few distortions. A positive depth means that they are lower trapped than in the band, and a negative one that the state is metastable. No barrier to trapping was calculated, and none of this was checked against a measurement.", "states": [{"carriers": "a hole", "structure_in_HSE06": "No bond is made or broken. The largest moment is 0.09 μB, on Se.", "transition": "(+1/0)", "above_the_valence_band_eV": {"HSE06": -0.24, "screened hybrid": 0.2}}, {"carriers": "two holes", "structure_in_HSE06": "One In lies 1.09 Å outwards from a site of In, with 3 Se at 2.52 Å. One In lies 1.09 Å outwards from a site of In, with 3 Se at 2.52 Å. Those two sites are 2.80 Å apart, one above the other.", "transition": "(+2/0)", "above_the_valence_band_eV": {"HSE06": -0.41, "screened hybrid": -0.05, "r²SCAN+rVV10": -0.74}}]}, "formation_energy_eV_per_formula_unit": {"HSE06": -1.29, "r²SCAN+rVV10": -1.2, "rev-vdW-DF2": -0.89}}, "formation_energy_when_neutral_eV": {"from graphite, N₂ gas and solid Se (P3_121)": {"HSE06": 3.81, "r²SCAN+rVV10": 3.56, "rev-vdW-DF2": 3.3}, "on the two limits": "They are lower bounds, since a guest's own compounds with the host's elements may form first, which can raise them by several eV.", "In-rich, with C from graphite and N from N₂ gas": {"HSE06": 2.52, "r²SCAN+rVV10": 2.36, "rev-vdW-DF2": 2.41}, "Se-rich, with C from graphite and N from N₂ gas": {"HSE06": 3.81, "r²SCAN+rVV10": 3.56, "rev-vdW-DF2": 3.3}}, "charge_with_the_Fermi_level_at_mid_gap": {"HSE06": "+1", "screened hybrid": "+1", "r²SCAN+rVV10": "+1", "rev-vdW-DF2": "+1"}, "charges_stable_within_the_gap": {"HSE06": [1, 0, -1], "screened hybrid": [1, 0, -1]}, "charge_transition_levels": [{"transition": "(+1/0)", "from_the_vacuum_eV": {"HSE06": -4.81, "screened hybrid": -4.91, "r²SCAN+rVV10": -4.91, "rev-vdW-DF2": -4.99, "r²SCAN+rVV10 with spin–orbit coupling": -4.91}, "above_the_valence_band_eV": {"HSE06": 1.62, "screened hybrid": 2.03, "r²SCAN+rVV10": 1.36, "rev-vdW-DF2": 1.17, "r²SCAN+rVV10 with spin–orbit coupling": 1.33}, "below_the_conduction_band_eV": {"HSE06": 0.64, "screened hybrid": 1.15, "r²SCAN+rVV10": 0.71, "rev-vdW-DF2": 0.29, "r²SCAN+rVV10 with spin–orbit coupling": 0.71}}, {"transition": "(0/-1)", "from_the_vacuum_eV": {"HSE06": -4.33, "screened hybrid": -4.27, "r²SCAN+rVV10": -4.34, "rev-vdW-DF2": -4.56, "r²SCAN+rVV10 with spin–orbit coupling": -4.34}, "above_the_valence_band_eV": {"HSE06": 2.1, "screened hybrid": 2.67, "r²SCAN+rVV10": 1.93, "rev-vdW-DF2": 1.6, "r²SCAN+rVV10 with spin–orbit coupling": 1.9}, "below_the_conduction_band_eV": {"HSE06": 0.17, "screened hybrid": 0.51, "r²SCAN+rVV10": 0.14, "rev-vdW-DF2": -0.13, "r²SCAN+rVV10 with spin–orbit coupling": 0.14}}], "agreement_of_the_methods": "HSE06, r²SCAN+rVV10 and rev-vdW-DF2 agree on the sign of the formation energy from the elements, and span 0.51 eV, or 13% of the largest. HSE06, screened hybrid, r²SCAN+rVV10 and rev-vdW-DF2 agree on its charge at mid-gap. From the vacuum, the 4 functionals' (+1/0) levels span 0.18 eV, or 8% of HSE06's gap. From the vacuum, the 4 functionals' (0/-1) levels span 0.29 eV, or 13% of HSE06's gap.", "states": [{"charge": 1, "method": "HSE06", "net_spin_μB": 0, "structure": "One C lies 0.57 Å inwards and 0.56 Å sideways from a site of Se, with 1 N at 1.16 Å and 1 In at 2.28 Å. From it, that site's other neighbours are 2 In at 3.10 Å. One N lies 0.60 Å inwards and 0.60 Å sideways from a site of Se, with 1 C at 1.16 Å and 2 In at 2.50 Å.", "Bader_charges_e": ["C +0.81", "N -1.51"], "one_electron_levels_in_the_gap_eV": {"HSE06": [], "r²SCAN+rVV10 with spin–orbit coupling": []}, "charge_correction_eV": 0.68, "nearest_atoms": ["C 0.00 -0.58 2.05", "N 0.00 0.58 2.01", "In 0.00 -2.74 1.34", "In 2.24 1.40 1.26", "In -2.25 1.40 1.26", "Se 2.02 3.56 2.68", "Se -2.03 3.55 2.68", "Se 2.05 -3.60 2.68", "Se -2.06 -3.60 2.68", "Se 3.96 -0.01 2.64", "Se -3.97 -0.01 2.64", "In 0.00 -2.48 -1.45"]}, {"charge": 0, "method": "HSE06", "net_spin_μB": 1, "structure": "One C lies 0.67 Å inwards and 0.41 Å sideways from a site of Se, with 1 N at 1.20 Å and 2 In at 2.31 Å. From it, that site's other neighbours are 1 In at 3.22 Å. One N lies 0.47 Å inwards and 0.77 Å sideways from a site of Se, with 1 C at 1.20 Å and 1 In at 2.14 Å.", "largest_moments_μB": ["N 0.35", "In 0.13", "In 0.12", "C 0.09"], "Bader_charges_e": ["C +0.45", "N -1.41"], "one_electron_levels_in_the_gap_eV": {"HSE06": ["1.40: up, filled, 36% on In, 24% on N, 21% on Se, 18% on C"], "r²SCAN+rVV10 with spin–orbit coupling": ["1.43: filled"]}, "nearest_atoms": ["C 0.51 -0.30 2.00", "N -0.51 0.30 2.20", "In -2.23 1.28 1.38", "In 2.35 0.98 1.43", "In 0.31 -2.53 1.44", "Se -1.96 3.52 2.71", "Se -4.03 -0.07 2.71", "Se 4.32 -0.16 2.72", "Se 2.30 -3.67 2.73", "In -1.94 1.11 -1.40", "Se 2.14 3.33 2.67", "Se -1.82 -3.53 2.68", "In 0.18 -2.49 -1.36", "In 2.24 1.08 -1.37"], "next_states_found": [{"higher_by_eV": {"HSE06": 0.2}, "net_spin_μB": 1, "structure": "One C lies 0.17 Å inwards and 0.68 Å sideways from a site of Se, with 1 N at 1.16 Å and 1 In at 2.24 Å. From it, that site's other neighbours are 2 In at 3.04 and 3.14 Å. One N lies 0.15 Å outwards and 0.88 Å sideways from a site of Se, with 1 C at 1.16 Å and 1 In at 2.25 Å."}, {"higher_by_eV": {"HSE06": 0.28}, "net_spin_μB": 1, "structure": "One C lies 0.57 Å inwards and 0.56 Å sideways from a site of Se, with 1 N at 1.16 Å and 1 In at 2.28 Å. From it, that site's other neighbours are 2 In at 3.10 Å. One N lies 0.59 Å inwards and 0.60 Å sideways from a site of Se, with 1 C at 1.16 Å and 2 In at 2.51 Å."}]}, {"charge": -1, "method": "HSE06", "net_spin_μB": 0, "structure": "One C lies 0.65 Å outwards and 0.99 Å sideways from a site of Se, with 1 N at 1.16 Å and 1 In at 2.19 Å. From it, that site's other neighbours are 2 In at 3.33 Å. One N lies 1.62 Å outwards and 0.35 Å sideways from a site of Se, with 1 C at 1.16 Å. Of the host's atoms, these have drawn together: In–In from 4.04 to 2.99 Å.", "Bader_charges_e": ["C +0.62", "N -1.31"], "one_electron_levels_in_the_gap_eV": {"HSE06": ["0.05: filled, 66% on Se, 34% on In", "0.15: filled, 66% on Se, 34% on In", "0.93: filled, 59% on In, 36% on Se"], "r²SCAN+rVV10 with spin–orbit coupling": ["0.05 (×2): filled", "0.15 (×2): filled", "0.89 (×2): filled"]}, "charge_correction_eV": 0.72, "nearest_atoms": ["C 0.28 0.16 3.35", "N -0.28 -0.16 4.31", "In 1.52 0.88 1.70", "In -0.92 -2.25 1.40", "In -2.41 0.33 1.40", "Se 3.65 -0.32 2.72", "Se 1.55 3.31 2.72", "Se -2.48 2.85 2.59", "Se 1.23 -3.58 2.59", "Se -4.67 -0.41 2.64", "Se -2.69 -3.83 2.64"]}], "lowest_neutral_shapes_of_the_search": [{"method": "r²SCAN+rVV10, roughly, in the small cell", "above_the_lowest_eV": 0.0, "net_spin_μB": 1, "structure": "One C lies 0.63 Å inwards and 0.37 Å sideways from a site of Se, with 1 N at 1.20 Å and 2 In at 2.30 Å. From it, that site's other neighbours are 1 In at 3.13 Å. One N lies 0.28 Å inwards and 0.78 Å sideways from a site of Se, with 1 C at 1.20 Å and 1 In at 2.16 Å."}, {"method": "r²SCAN+rVV10, roughly, in the small cell", "above_the_lowest_eV": 0.19, "net_spin_μB": 1, "structure": "One C lies 0.70 Å inwards and 0.40 Å sideways from a site of Se, with 1 N at 1.20 Å and 2 In at 2.30 Å. From it, that site's other neighbours are 1 In at 3.09 Å. One N lies 0.31 Å inwards and 0.78 Å sideways from a site of Se, with 1 C at 1.20 Å and 1 In at 2.17 Å."}, {"method": "r²SCAN+rVV10, roughly, in the small cell", "above_the_lowest_eV": 0.34, "net_spin_μB": 1, "structure": "One C lies 0.80 Å inwards and 0.60 Å sideways from a site of Se, with 1 N at 1.21 Å and 2 In at 2.20 and 2.58 Å. From it, that site's other neighbours are 1 In at 3.10 Å. One N lies 0.74 Å inwards and 0.68 Å sideways from a site of Se, with 1 C at 1.21 Å and 2 In at 2.24 and 2.33 Å."}, {"method": "r²SCAN+rVV10, roughly, in the small cell", "above_the_lowest_eV": 0.34, "net_spin_μB": 1, "structure": "One C lies 0.55 Å inwards and 0.49 Å sideways from a site of Se, with 1 N at 1.16 Å and 1 In at 2.23 Å. From it, that site's other neighbours are 2 In at 2.97 and 3.60 Å. One N lies 0.40 Å inwards and 0.67 Å sideways from a site of Se, with 1 C at 1.16 Å and 1 In at 2.30 Å. Of the host's atoms, these have drawn together: In–In from 4.01 to 3.26 Å."}], "run_times": ["r²SCAN+rVV10 single point in our DFT code (36 atoms): 12 s on 4 vCPUs (AMD EPYC).", "r²SCAN+rVV10 rough relaxations of the search, up to eight in turn, in our DFT code, 16 runs (37 atoms): 159 to 2,224 s each on 4 vCPUs (AMD EPYC 9755).", "relaxations with a learned potential, and not DFT (37 atoms): 7 s on one shared H100.", "r²SCAN+rVV10 single point in our DFT code, 4 runs (144 to 145 atoms): 93 to 285 s each on 16 vCPUs (AMD EPYC, AMD EPYC 9755).", "r²SCAN+rVV10 relaxation in our DFT code, in which at least one calculation stopped for want of memory, 9 runs (145 atoms): 185 to 287 s each on 16 vCPUs (AMD EPYC 9755, Intel Xeon 6975P-C).", "r²SCAN+rVV10 relaxation in our DFT code, 9 runs (145 atoms): 21 to 61 s each on one H100.", "r²SCAN+rVV10 relaxation in our DFT code, 4 runs (145 atoms): 352 to 601 s each on 16 vCPUs (AMD EPYC 9755, Intel Xeon 6975P-C).", "HSE06 single point in our DFT code (144 atoms): 19 s on one H100.", "HSE06 relaxation in our DFT code, 8 runs (145 atoms): 20 to 93 s each on one H100.", "HSE06 search for a lower electronic state in our DFT code, 3 runs (145 atoms): 74 to 105 s each on one H100.", "r²SCAN+rVV10 search for a lower electronic state in our DFT code, in which at least one calculation stopped for want of memory, 3 runs (145 atoms): 243 to 433 s each on 16 vCPUs (AMD EPYC 9755).", "r²SCAN+rVV10 search for a lower electronic state in our DFT code, 3 runs (145 atoms): 28 to 30 s each on one H100.", "screened hybrid single point in our DFT code (144 atoms): 60 s on one H200.", "screened hybrid single point with a search for a lower electronic state in our DFT code, 3 runs (145 atoms): 95 to 235 s each on one H100.", "rev-vdW-DF2 single point in our DFT code (144 atoms): 96 s on 16 vCPUs (AMD EPYC).", "rev-vdW-DF2 relaxation with a search for a lower electronic state in our DFT code, 3 runs (145 atoms): 321 to 1,174 s each on 16 vCPUs (AMD EPYC 9755, Intel Xeon 6975P-C).", "r²SCAN+rVV10 spin–orbit single point in our DFT code (144 atoms): 19 s on one H200.", "r²SCAN+rVV10 spin–orbit single point with a search for a lower electronic state in our DFT code, 3 runs (145 atoms): 22 to 70 s each on one H100.", "r²SCAN+rVV10 single point in our DFT code, in which at least one calculation stopped for want of memory (145 atoms): 283 s on 16 vCPUs (AMD EPYC 9755).", "r²SCAN+rVV10 single point in our DFT code (145 atoms): 18 s on one H100."]}